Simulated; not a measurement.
{"material": "Pt(001) on BeAl₂O₄(101) (olivine structure)", "family": "metal films on oxides and halides", "design": {"metal": "Pt(001)", "substrate": "BeAl2O4(101)"}, "interface": "Pt(001) on BeAl₂O₄(101) (olivine structure)", "metal_structure": "fcc", "model": "A clean film on a clean face, at 0 K. It is strained to a common cell with at least six of its atoms to a layer, and never to a smaller one or a multiple of that, even where the two lattices match, so it usually meets the face at many different sites. The work of adhesion is the work to part them, or twice the metal's surface energy if that is less. The contact angle follows from it by the Young–Dupré equation.", "method": "r²SCAN+rVV10 with PAW at 450 eV, in the DFT code. The learned potential PET-MAD searched for the face's reconstruction and the film's placing, and DFT relaxed the lowest that it found, with the ceramic's lower half held and the film's outer layers rigid. There is no dipole correction. Each material's crystal and surface energy, and an insulator's band edges, were calculated once beforehand, and aren't among this design's timed runs.", "check_against_measurements": {"summary": "The work of adhesion was compared with published wetting, mostly read at second hand (Harding 1970, Ogino 1973, Li 1992, Gladkikh 2015, and others). Nearly all is of liquid drops, whose works were divided by 0.78, the median ratio of the liquids' measured tensions to the calculated surface energies. On 46 pairs, changes were 0.73 J/m² off, against 0.84 for predicting none, but changes of substrate alone were no better than predicting none, and Fe, Co and Ni on silica came out about 1 J/m² too low. So the least change is supported only for a change of metal. A single contact angle, fitted to all pairs, does better, at 0.60. Pairs that reacted in the laboratory were left out, though some are allowed here, such as Ti on MgO. The angle was not scored, and the height and the barrier are unchecked. Three pairs that were found later, on Y₂O₃ and BaTiO₃, were missed by 0.4 to 0.6 J/m², and leave those figures nearly as they are. Only 16 of the listed crystals were compared, so the rest are unchecked, as are films of Sb, Bi and compounds.", "properties": {"work of adhesion": {"bar": "missed, with an error in a change of 0.73 J/m² where at most 0.45 was allowed, and 73% of signs right where 80% were needed", "least_change_taken_as_resolved": "0.8 J/m²"}}, "failed": {"a work of adhesion's change between two substrates": "an error in a change of 0.68 J/m², against a bar of 0.45 and 0.60 for predicting no change"}}, "known_limit": "The work to part is the strained film's, while the metal's surface energy is the unstrained one. The contact angle, the cap on the work of adhesion and any interface energy therefore mix the two, and may be biased where the strain changes the film's area by over 5%, as it does in this cell. The size of that bias wasn't calculated.", "caution": "Some of these results are doubtful; see the notes after them.", "work_of_adhesion_J_per_m2": 1.69, "work_to_part_J_per_m2": 1.69, "work_to_part_before_sides_relax_J_per_m2": 2.47, "work_to_part_by_PET_MAD_J_per_m2": 1.28, "given_back_as_sides_relax_J_per_m2": {"film": 0.07, "ceramic": 0.71}, "contact_angle_degrees": 109, "metal_surface_energy_J_per_m2": 2.5, "ceramic_surface_energy_mean_of_both_faces_J_per_m2": 2.5, "first_layer_above_highest_ceramic_atom_angstrom": 1.23, "first_layer_to_nearest_ceramic_atom": {"Pt–Be": {"least_angstrom": 2.36, "mean_angstrom": 3.08, "film_atoms": 8, "film_atoms_near_the_least": 4, "near_means_within_angstrom": 0.35}, "Pt–O": {"least_angstrom": 2.09, "mean_angstrom": 2.52, "film_atoms": 8, "film_atoms_near_the_least": 4, "near_means_within_angstrom": 0.35}, "Pt–Al": {"least_angstrom": 2.46, "mean_angstrom": 3.28, "film_atoms": 8, "film_atoms_near_the_least": 1, "near_means_within_angstrom": 0.35}}, "in_the_top_angstrom_of_a_cell_of_the_bare_face": "2 Be and 4 O", "area_angstrom2": 56.7, "film_principal_strains": [-0.0158, -0.0658], "angle_as_laid_between_film_shortest_in_plane_bond_and_face_shortest_repeat_degrees": 0.0, "k_mesh": [5, 3, 1], "electron_barrier_with_HSE06_edges_eV": 5.25, "ceramic_HSE06_gap_on_its_mesh_eV": 8.39, "barrier_range_over_the_middle_atoms_eV": 0.57, "barrier_definition": "The bulk's HSE06 conduction edge, lined up on the electrostatic potential at the slab's middle atoms, less the slab's r²SCAN+rVV10 Fermi level. The range is the span of those atoms' line-ups. That span is between single sites of a thin, relaxed slab, and isn't the mean's error. In 173 test designs the innermost atoms alone moved the mean by at most about 0.25 eV.", "bulk_HSE06_and_r2SCAN_edges_seconds_on_16_CPUs": 66, "crystals": ["BeAl₂O₄ is indexed in Pnma, with a = 9.386 Å, b = 5.464 Å, c = 4.415 Å, as DFT relaxed it. It started from the Crystallography Open Database's entry 9005861, which PET-MAD relaxed first."], "structure_relaxed_by_PET_MAD": {"cell_angstrom": [[0.0, 5.464, 0.0], [-10.372, 0.0, 0.0], [0.0, 0.0, 30.81]], "elements": ["Be", "O", "O", "Be", "O", "O", "Al", "Al", "O", "O", "O", "O", "Al", "Al", "Al", "Al", "O", "O", "O", "O", "Al", "Al", "O", "O", "Be", "O", "O", "Be", "Be", "O", "O", "Be", "O", "O", "Al", "Al", "O", "O", "O", "O", "Al", "Al", "Al", "Al", "O", "O", "O", "O", "Al", "Al", "O", "O", "Be", "O", "O", "Be", "Be", "O", "O", "Be", "O", "O", "Al", "Al", "O", "O", "O", "O", "Al", "Al", "Al", "Al", "O", "O", "O", "O", "Al", "Al", "O", "O", "Be", "O", "O", "Be", "Pt", "Pt", "Pt", "Pt", "Pt", "Pt", "Pt", "Pt", "Pt", "Pt", "Pt", "Pt", "Pt", "Pt", "Pt", "Pt", "Pt", "Pt", "Pt", "Pt", "Pt", "Pt", "Pt", "Pt", "Pt", "Pt", "Pt", "Pt", "Pt", "Pt", "Pt", "Pt"], "positions_angstrom": [[-4.685, 1.367, 5.5], [-4.823, 5.427, 5.797], [-4.823, 2.772, 5.797], [-7.535, 1.367, 6.229], [-9.052, 1.366, 6.188], [-9.594, 4.098, 6.244], [-0.918, 4.098, 6.787], [-5.936, 4.099, 6.508], [-2.63, 4.099, 6.742], [-2.621, 1.367, 6.972], [-7.116, 0.022, 6.949], [-7.116, 2.711, 6.95], [-9.011, 5.452, 7.374], [-9.011, 2.744, 7.374], [-3.685, 5.45, 7.411], [-3.685, 2.748, 7.412], [-0.466, 5.404, 7.964], [-0.466, 2.792, 7.964], [-4.872, 4.099, 7.986], [-4.85, 1.367, 8.235], [-1.513, 1.366, 8.574], [-6.643, 1.367, 8.639], [-8.539, 1.366, 8.664], [-8.842, 4.098, 8.751], [-0.083, 4.098, 8.95], [-2.877, 0.082, 9.176], [-2.877, 2.651, 9.176], [-5.576, 4.098, 9.389], [-3.826, 1.367, 9.554], [-6.537, 5.368, 9.787], [-6.537, 2.829, 9.787], [-9.226, 1.366, 10.092], [-0.539, 1.366, 10.186], [-0.815, 4.098, 10.292], [-2.761, 4.098, 10.375], [-7.964, 4.098, 10.407], [-4.586, 4.098, 10.731], [-4.471, 1.366, 10.99], [-8.955, 0.085, 11.11], [-8.955, 2.647, 11.11], [-0.453, 0.0, 11.482], [-0.453, 2.732, 11.482], [-5.639, 0.0, 11.482], [-5.639, 2.732, 11.482], [-2.33, 5.377, 11.87], [-2.33, 2.82, 11.872], [-6.799, 4.098, 11.966], [-6.688, 1.365, 12.238], [-3.325, 1.366, 12.554], [-8.516, 1.367, 12.602], [-0.095, 1.366, 12.686], [-0.376, 4.1, 12.798], [-2.049, 4.1, 12.863], [-4.735, 0.091, 13.182], [-4.736, 2.642, 13.18], [-7.475, 4.099, 13.395], [-5.69, 1.366, 13.594], [-8.412, 5.378, 13.773], [-8.41, 2.819, 13.774], [-0.768, 1.364, 14.072], [-2.431, 1.365, 14.202], [-2.726, 4.101, 14.298], [-4.656, 4.098, 14.37], [-9.786, 4.1, 14.428], [-6.452, 4.1, 14.726], [-6.361, 1.361, 15.006], [-0.466, 0.084, 15.081], [-0.462, 2.653, 15.072], [-2.323, 0.012, 15.514], [-2.309, 2.729, 15.501], [-7.591, -0.004, 15.539], [-7.59, 2.736, 15.54], [-4.177, 5.383, 15.982], [-4.162, 2.78, 15.96], [-8.708, 4.1, 15.965], [-8.616, 1.365, 16.118], [-5.282, 1.363, 16.516], [-10.34, 1.37, 16.348], [-1.842, 1.377, 16.697], [-2.176, 4.104, 16.737], [-3.78, 4.066, 16.91], [-6.497, 0.004, 17.139], [-6.497, 2.733, 17.11], [-6.107, 4.097, 17.717], [-14.834, 3.0, 19.17], [-12.415, 4.227, 18.846], [-9.746, 4.358, 18.752], [-17.777, 2.892, 19.201], [-14.841, 5.712, 19.255], [-12.503, 6.958, 18.774], [-9.808, 7.078, 18.782], [-17.754, 5.683, 19.178], [-16.148, 4.274, 21.244], [-13.401, 4.247, 21.295], [-10.947, 5.558, 20.904], [-8.491, 4.176, 21.266], [-16.138, 1.549, 21.245], [-13.376, 1.52, 21.241], [-10.956, 2.843, 20.926], [-8.48, 1.436, 21.299], [-14.793, 2.848, 23.347], [-12.2, 2.848, 23.347], [-9.606, 2.848, 23.347], [-17.386, 2.848, 23.347], [-14.793, 5.58, 23.347], [-12.2, 5.58, 23.347], [-9.606, 5.58, 23.347], [-17.386, 5.58, 23.347], [-16.089, 4.214, 25.31], [-13.496, 4.214, 25.31], [-10.903, 4.214, 25.31], [-8.31, 4.214, 25.31], [-16.089, 1.482, 25.31], [-13.496, 1.482, 25.31], [-10.903, 1.482, 25.31], [-8.31, 1.482, 25.31]]}, "structure_relaxed_by_DFT": {"cell_angstrom": [[0.0, 5.464, 0.0], [-10.372, 0.0, 0.0], [0.0, 0.0, 30.81]], "elements": ["Be", "O", "O", "Be", "O", "O", "Al", "Al", "O", "O", "O", "O", "Al", "Al", "Al", "Al", "O", "O", "O", "O", "Al", "Al", "O", "O", "Be", "O", "O", "Be", "Be", "O", "O", "Be", "O", "O", "Al", "Al", "O", "O", "O", "O", "Al", "Al", "Al", "Al", "O", "O", "O", "O", "Al", "Al", "O", "O", "Be", "O", "O", "Be", "Be", "O", "O", "Be", "O", "O", "Al", "Al", "O", "O", "O", "O", "Al", "Al", "Al", "Al", "O", "O", "O", "O", "Al", "Al", "O", "O", "Be", "O", "O", "Be", "Pt", "Pt", "Pt", "Pt", "Pt", "Pt", "Pt", "Pt", "Pt", "Pt", "Pt", "Pt", "Pt", "Pt", "Pt", "Pt", "Pt", "Pt", "Pt", "Pt", "Pt", "Pt", "Pt", "Pt", "Pt", "Pt", "Pt", "Pt", "Pt", "Pt", "Pt", "Pt"], "positions_angstrom": [[-4.685, 1.367, 5.5], [-4.823, 5.427, 5.797], [-4.823, 2.772, 5.797], [-7.535, 1.367, 6.229], [-9.052, 1.366, 6.188], [-9.594, 4.098, 6.244], [-0.918, 4.098, 6.787], [-5.936, 4.099, 6.508], [-2.63, 4.099, 6.742], [-2.621, 1.367, 6.972], [-7.116, 0.022, 6.949], [-7.116, 2.711, 6.95], [-9.011, 5.452, 7.374], [-9.011, 2.744, 7.374], [-3.685, 5.45, 7.411], [-3.685, 2.748, 7.412], [-0.466, 5.404, 7.964], [-0.466, 2.792, 7.964], [-4.872, 4.099, 7.986], [-4.85, 1.367, 8.235], [-1.513, 1.366, 8.574], [-6.643, 1.367, 8.639], [-8.539, 1.366, 8.664], [-8.842, 4.098, 8.751], [-0.083, 4.098, 8.95], [-2.877, 0.082, 9.176], [-2.877, 2.651, 9.176], [-5.576, 4.098, 9.389], [-3.826, 1.367, 9.554], [-6.537, 5.368, 9.787], [-6.537, 2.829, 9.787], [-9.226, 1.366, 10.092], [-0.539, 1.366, 10.186], [-0.815, 4.098, 10.292], [-2.761, 4.098, 10.375], [-7.964, 4.098, 10.407], [-4.586, 4.098, 10.731], [-4.471, 1.366, 10.99], [-8.955, 0.085, 11.11], [-8.955, 2.647, 11.11], [-0.453, 0.0, 11.482], [-0.453, 2.732, 11.482], [-5.639, 0.0, 11.482], [-5.639, 2.732, 11.482], [-2.326, 5.382, 11.87], [-2.326, 2.82, 11.872], [-6.8, 4.099, 11.97], [-6.688, 1.367, 12.24], [-3.324, 1.369, 12.541], [-8.516, 1.37, 12.592], [-0.091, 1.368, 12.687], [-0.376, 4.101, 12.796], [-2.05, 4.103, 12.854], [-4.735, 0.092, 13.178], [-4.736, 2.645, 13.176], [-7.477, 4.103, 13.387], [-5.688, 1.368, 13.586], [-8.414, 5.38, 13.773], [-8.413, 2.827, 13.774], [-0.771, 1.372, 14.062], [-2.43, 1.374, 14.189], [-2.725, 4.109, 14.284], [-4.657, 4.098, 14.361], [-9.792, 4.109, 14.418], [-6.456, 4.106, 14.724], [-6.358, 1.37, 14.995], [-0.469, 0.088, 15.07], [-0.467, 2.666, 15.063], [-2.327, 0.021, 15.489], [-2.318, 2.738, 15.482], [-7.585, 0.005, 15.527], [-7.587, 2.742, 15.527], [-4.174, 5.402, 15.951], [-4.168, 2.803, 15.928], [-8.711, 4.108, 15.972], [-8.614, 1.372, 16.083], [-5.273, 1.376, 16.493], [-10.338, 1.381, 16.328], [-1.849, 1.385, 16.669], [-2.197, 4.114, 16.724], [-3.798, 4.091, 16.899], [-6.488, 0.009, 17.116], [-6.495, 2.746, 17.098], [-6.068, 4.104, 17.697], [-14.757, 2.937, 19.115], [-12.314, 4.206, 18.796], [-9.665, 4.219, 18.604], [-17.765, 2.809, 19.154], [-14.763, 5.634, 19.171], [-12.436, 6.94, 18.745], [-9.756, 6.949, 18.72], [-17.747, 5.605, 19.138], [-16.153, 4.234, 21.108], [-13.384, 4.213, 21.22], [-10.92, 5.518, 20.805], [-8.494, 4.186, 21.207], [-16.136, 1.508, 21.105], [-13.38, 1.488, 21.175], [-10.924, 2.807, 20.817], [-8.48, 1.45, 21.243], [-14.794, 2.839, 23.234], [-12.2, 2.839, 23.234], [-9.607, 2.839, 23.234], [-17.387, 2.839, 23.234], [-14.794, 5.571, 23.234], [-12.2, 5.571, 23.234], [-9.607, 5.571, 23.234], [-17.387, 5.571, 23.234], [-16.09, 4.205, 25.197], [-13.497, 4.205, 25.197], [-10.904, 4.205, 25.197], [-8.311, 4.205, 25.197], [-16.09, 1.473, 25.197], [-13.497, 1.473, 25.197], [-10.904, 1.473, 25.197], [-8.311, 1.473, 25.197]]}, "notes_on_the_results": {"warnings": ["The first layer's atoms have moved sideways against one another by 0.7 Å in rms, so that layer has turned or rearranged under the rest of the film, and the results are for that structure. In PET-MAD this placing takes 1.28 J/m² to part, against a median of 1.24 for all 16.", "The ceramic's top, from which the height is taken, is at its highest Be, and 0.23 Å above the bare face's. Of the atoms in its outer 1 Å, 2 of 2 Be have risen by 0.16 to 0.23 Å. The rest have kept their heights within 0.1 Å."]}, "run_times": ["search of a film's placings with PET-MAD (116 atoms): 166 s on 16 vCPUs (Intel Xeon).", "r²SCAN+rVV10 relaxation of a slab, 5 runs (32 to 116 atoms): 54 to 696 s each on 16 vCPUs (AMD EPYC, Intel Xeon).", "r²SCAN+rVV10 levels of a slab (116 atoms): 87 s on 16 vCPUs (Intel Xeon)."]}